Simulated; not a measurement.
{"formula": "C20H24CuN18O8", "space_group": "P-1", "property": "band gap", "method": {"name": "HSE06, without phonons or spin–orbit coupling", "program": "dft", "known_error": "In our tests on nine magnetic oxides of copper, HSE06's gap was always wider than the measured one, by 1.4 eV on average."}, "notes": ["Excitations within a partly filled d shell can absorb light far below this gap.", "Coordinates of k are in the reciprocal axes of the conventional cell.", "The remaining notes are on the crystal's structure and ground state.", "r²SCAN+rVV10 can choose the wrong magnetic order, or give one to a crystal that really has none."], "caution": "The crystal's structure or ground state is in some doubt; see the notes after the results.", "values": {"band_gap_eV": 3.74, "gap_type": "direct", "valence_top_at": "Γ", "conduction_bottom_at": "Γ", "least_direct_gap_eV": 3.74, "sizes_of_the_largest_moments_within_atomic_spheres_μB": {"Cu": 0.76}}, "structure": {"cell": {"a": 7.737, "b": 9.461, "c": 10.692, "alpha": 76.54, "beta": 67.53, "gamma": 71.57}, "sites": [["Cu", "1a", 0, 0, 0], ["C", "2i", 0.1268, 0.5048, 0.6436], ["C", "2i", 0.1617, 0.3778, 0.5845], ["C", "2i", 0.2056, 0.6234, 0.5667], ["C", "2i", 0.2335, 0.8099, 0.1796], ["C", "2i", 0.2769, 0.3685, 0.4485], ["C", "2i", 0.3029, 0.2368, 0.3816], ["C", "2i", 0.3252, 0.613, 0.4312], ["C", "2i", 0.3619, 0.485, 0.3732], ["C", "2i", 0.4014, 0.8426, 0.821], ["C", "2i", 0.4189, 0.7364, 0.3472], ["O", "2i", 0.0637, 0.2399, 0.9252], ["O", "2i", 0.2255, 0.5497, 0.9212], ["O", "2i", 0.3058, 0.4792, 0.1046], ["O", "2i", 0.3774, 0.3184, 0.966], ["N", "2i", 0.1707, 0.9402, 0.1124], ["N", "2i", 0.2108, 0.9651, 0.7072], ["N", "2i", 0.2099, 0.0474, 0.1536], ["N", "2i", 0.2237, 0.9256, 0.8341], ["N", "2i", 0.3027, 0.4497, 0.9976], ["N", "2i", 0.2945, 0.9864, 0.2425], ["N", "2i", 0.3101, 0.838, 0.2606], ["N", "2i", 0.373, 0.9092, 0.6194], ["N", "2i", 0.4943, 0.8323, 0.6886], ["H", "2i", 0.0431, 0.6863, 0.0205], ["H", "2i", 0.0399, 0.5094, 0.7502], ["H", "2i", 0.1021, 0.2845, 0.6453], ["H", "2i", 0.1762, 0.249, 0.9396], ["H", "2i", 0.1782, 0.7226, 0.6127], ["H", "2i", 0.2277, 0.7006, 0.1689], ["H", "2i", 0.2346, 0.2717, 0.3032], ["H", "2i", 0.2421, 0.1494, 0.4555], ["H", "2i", 0.4265, 0.8078, 0.4105], ["H", "2i", 0.4586, 0.4759, 0.2688], ["H", "2i", 0.4662, 0.791, 0.8998], ["H", "2i", 0.4364, 0.3095, 0.7211]], "relaxed_in": "r²SCAN+rVV10", "starting_structure": "a measured one from the Crystallography Open Database"}, "ground_state": {"method": "r²SCAN+rVV10", "program": "dft", "energy_above_hull_meV_per_atom": 383, "band_gap_eV": 1.59, "magnetic_order": "ferromagnetic", "kind_of_order_is_decided_in_this_method": false}, "notes_on_the_results": {"notes": ["Both edges belong to the minority spin.", "The valence bands are as high at the zone-boundary point k = (0, 0, 0.5), to within 0.01 eV.", "The remaining notes are on the crystal's structure and ground state.", "Its volume ends 5% smaller than in the measured structure from which it began. The calculation leaves out thermal and zero-point expansion.", "The magnetic order is undecided, since the lowest states are too close to rank with confidence. The spins lie 7.7 Å or more apart and hardly couple, so they would be paramagnetic at all but the lowest temperatures."]}, "run_times": {"this_property": ["HSE06 single point with band energies (71 atoms, 12 k-points, bands at 7 k-points, spin-polarised): 86 s on 32 vCPUs (AMD EPYC)."]}}